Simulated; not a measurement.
{"formula": "Ca2ThSi8O20", "space_group": "I422", "property": "phonon spectrum", "method": {"name": "harmonic phonons by finite displacements in r²SCAN", "program": "The DFT code for the forces and phonopy 4.13 for the interpolation, with our own scripts for the force constants and sums", "known_error": "In our tests of r²SCAN on insulators without moments, the highest optical frequency at Γ, without any longitudinal shift, was typically 1.3% from the measured one (91 crystals) and the entropy at 298 K 1.2% (62), with nine in ten within about 6 and 4%, but one soft polar mode was 30% too low."}, "notes": ["The force constants are from frozen waves at 4 distinct wavevectors, on a superlattice that is at least 14 Å across.", "The LO–TO splitting is from Born charges and ε∞ found by perturbation theory with r²SCAN.", "The optical frequencies at Γ are without the shift of the longitudinal modes.", "The sums over the modes are given whether or not the crystal survives to each temperature, and leave out anharmonicity and thermal expansion.", "An instability between the calculated wavevectors could be missed, as could a weak one to a uniform strain.", "The Debye temperature is that of a Debye spectrum with the same mean frequency, and can lie far from the usual one, which rests on the sound waves.", "The dispersion's lines are in the reciprocal axes of the conventional cell, and run from Γ up to the wave that doubles the primitive cell. A point with * is interpolated, which is least sure for the lowest branches, and can make a real mode imaginary. At ζ = 0 the longitudinal modes have their shift for that direction. Only the lowest and the highest modes are listed, and … stands for the rest.", "Wavevectors q are in the reciprocal axes of the conventional cell.", "The vibrations are calculated without spin–orbit coupling, which can shift them with such heavy atoms.", "The remaining notes are on the crystal's structure and ground state.", "The gap in r²SCAN is typically 20 to 30% too narrow, by our tests."], "values": {"has_imaginary_modes": false, "highest_frequency_cm-1": 1298, "optical_frequencies_at_gamma_cm-1": [57, 71, 71, 75, 90, 105, 115, 115, 117, 136, 153, 153, 157, 157, 165, 181, 182, 187, 187, 193, 238, 238, 266, 274, 279, 280, 280, 303, 303, 310, 312, 319, 319, 346, 346, 348, 362, 366, 367, 371, 371, 382, 382, 392, 401, 411, 418, 426, 428, 428, 430, 445, 452, 452, 461, 488, 488, 526, 554, 572, 572, 577, 655, 655, 657, 748, 748, 758, 759, 792, 988, 991, 994, 994, 995, 1010, 1013, 1013, 1032, 1048, 1048, 1053, 1097, 1097, 1104, 1117, 1156, 1181, 1181, 1204], "highest_longitudinal_frequency_at_gamma_cm-1": 1298, "frequencies_at_zone_boundary_cm-1": {"q = (1/2, 1/2, 0)": [56, 62, 78, 84, 89, 98, 109, 118, 128, 128, 130, 136, 139, 141, 145, 156, 158, 160, 175, 194, 196, 213, 223, 224, 229, 229, 240, 245, 267, 267, 274, 290, 298, 308, 310, 317, 317, 357, 358, 362, 367, 370, 372, 374, 385, 394, 413, 415, 425, 425, 437, 443, 447, 449, 458, 461, 470, 479, 482, 488, 501, 548, 548, 602, 610, 652, 672, 712, 726, 739, 743, 745, 761, 983, 986, 1000, 1000, 1000, 1003, 1017, 1036, 1040, 1050, 1052, 1067, 1102, 1116, 1129, 1131, 1175, 1179, 1197, 1198], "q = (1/2, 0, 1/2)": [61, 68, 70, 75, 78, 92, 103, 105, 108, 109, 120, 128, 133, 140, 143, 148, 149, 161, 180, 198, 200, 217, 219, 229, 238, 241, 251, 256, 264, 281, 293, 300, 304, 309, 311, 322, 334, 340, 342, 360, 365, 373, 384, 386, 387, 393, 400, 404, 416, 421, 425, 432, 437, 446, 449, 456, 458, 485, 487, 507, 510, 549, 550, 595, 601, 642, 656, 715, 721, 745, 756, 765, 767, 988, 988, 990, 1000, 1003, 1005, 1007, 1038, 1043, 1047, 1050, 1087, 1100, 1105, 1115, 1125, 1166, 1167, 1206, 1223], "q = (0, 0, 1)": [63, 63, 68, 68, 70, 75, 81, 81, 84, 88, 110, 116, 121, 121, 140, 151, 151, 188, 196, 212, 219, 219, 222, 231, 236, 249, 249, 260, 286, 286, 301, 301, 309, 320, 320, 334, 337, 342, 342, 357, 367, 367, 372, 381, 381, 387, 398, 401, 410, 423, 425, 425, 425, 428, 443, 458, 458, 473, 474, 474, 537, 564, 574, 574, 614, 648, 648, 655, 747, 757, 757, 771, 776, 975, 997, 997, 1008, 1009, 1009, 1011, 1011, 1047, 1047, 1052, 1084, 1101, 1101, 1104, 1105, 1155, 1173, 1173, 1298]}, "dispersion_cm-1": {"(ζ, 0, 0)": {"ζ = 0": [0, 0, 0, 57, 71, 72, 75, 90, 105, 115, 116, 117, 136, 153, 154, 157, 165, "…", 1150, 1156, 1181, 1189, 1204], "ζ = 1/2*": [41, 62, 69, 74, 78, 88, 104, 107, 110, 119, 121, 124, 130, 136, 141, "…", 1139, 1165, 1169, 1188, 1230], "ζ = 1": [63, 63, 68, 68, 70, 75, 81, 81, 84, 88, 110, 116, 121, 121, 140, 151, 151, 188, 196, 212, "…", 1104, 1105, 1155, 1173, 1173, 1298]}, "(ζ, ζ, 0)": {"ζ = 0": [0, 0, 0, 57, 71, 72, 75, 90, 105, 115, 116, 117, 136, 153, 154, 157, 165, "…", 1150, 1156, 1181, 1189, 1204], "ζ = 1/4*": [35, 62, 66, 71, 72, 89, 91, 101, 111, 121, 123, 130, 146, 146, 151, "…", 1146, 1161, 1189, 1194, 1195], "ζ = 1/2": [56, 62, 78, 84, 89, 98, 109, 118, 128, 128, 130, 136, 139, 141, 145, 156, "…", 1131, 1175, 1179, 1197, 1198]}, "(0, 0, ζ)": {"ζ = 0": [0, 0, 0, 57, 71, 71, 75, 90, 105, 115, 115, 118, 136, 153, 153, 157, 157, 165, 181, 182, 187, 187, "…", 1104, 1117, 1156, 1181, 1181, 1298], "ζ = 1/2*": [41, 45, 60, 68, 70, 76, 84, 89, 92, 102, 103, 117, 127, 132, 135, "…", 1112, 1156, 1177, 1178, 1298], "ζ = 1": [63, 63, 68, 68, 70, 75, 81, 81, 84, 88, 110, 116, 121, 121, 140, 151, 151, 188, 196, 212, "…", 1104, 1105, 1155, 1173, 1173, 1298]}}, "density_of_states": {"bin_width_cm-1": 100, "percent_of_modes": [8, 15, 12, 15, 15, 4, 4, 6, 0, 4, 10, 7, 1]}, "mean_frequency_cm-1": 500, "mean_frequency_by_element_cm-1": {"Ca": 213, "Th": 132, "Si": 605, "O": 505}, "debye_temperature_of_the_mean_frequency_K": 959, "widest_gap_cm-1": 183, "branch_groups": [{"branches": 73, "range_cm-1": [0, 792], "kinetic_energy_percent": {"O": 62, "Si": 26}}, {"branches": 11, "range_cm-1": [975, 1053], "kinetic_energy_percent": {"O": 70, "Si": 30}}, {"branches": 9, "range_cm-1": [1066, 1298], "kinetic_energy_percent": {"O": 78, "Si": 22}}], "zero_point_energy_meV_per_atom": 93.0, "vibrational_free_energy_meV_per_atom": {"50 K": 93, "100 K": 91, "200 K": 84, "298 K": 70, "600 K": -3, "1000 K": -151}, "vibrational_entropy_J_per_K_mol_atoms": {"50 K": 1.3, "100 K": 4.2, "200 K": 10.6, "298 K": 16.3, "600 K": 29.6, "1000 K": 41.1}, "isochoric_heat_capacity_J_per_K_mol_atoms": {"50 K": 2.6, "100 K": 6.4, "200 K": 12.4, "298 K": 16.1, "600 K": 21.4, "1000 K": 23.5}, "isochoric_specific_heat_at_298_K_J_per_g_K": 0.581, "mean_on_site_force_constant_N_per_m": {"Ca": 132, "Th": 329, "Si": 769, "O": 360}, "rms_displacement_along_one_axis_at_298_K_Å": {"Ca": 0.095, "Th": 0.064, "Si": 0.073, "O": 0.115}, "rms_displacement_along_one_axis_at_0_K_Å": {"Ca": 0.05, "Th": 0.027, "Si": 0.041, "O": 0.063}, "rms_displacement_by_axis_at_298_K_Å": {"Ca": {"c": 0.102, "perpendicular to c": 0.092}, "Th": {"c": 0.073, "perpendicular to c": 0.058}, "Si": {"c": 0.075, "perpendicular to c": 0.072}, "O": {"c": 0.119, "perpendicular to c": 0.113}}}, "structure": {"cell": {"a": 7.478, "c": 15.041}, "sites": [["Ca", "4c", 0, 0.5, 0], ["Th", "2a", 0, 0, 0], ["Si", "16k", 0.1674, 0.2479, 0.6474], ["O", "8j", 0.2037, 0.7037, 0.25], ["O", "16k", 0.0485, 0.2463, 0.3733], ["O", "16k", 0.106, 0.2569, 0.9193]], "relaxed_in": "r²SCAN", "starting_structure": "a measured one from the Crystallography Open Database"}, "ground_state": {"method": "r²SCAN", "program": "dft", "energy_above_hull_meV_per_atom": 0, "magnetic_order": "none"}, "notes_on_the_results": {"notes": ["The zone's boundary is listed only where a wave doubles the cell. The softest mode there has 66% of its kinetic energy on O, 23% on Ca and 12% on Si. O moves furthest."]}, "run_times": {"this_property": ["r²SCAN single point (31 atoms, 4×4×4 k-mesh): 40 s on 4 vCPUs (AMD EPYC).", "r²SCAN single point, 112 runs: from 15 s (31 atoms, 4×4×4 k-mesh) to 46 s (62 atoms, 32 k-points) on 16 vCPUs (AMD EPYC), summing to 58 min.", "r²SCAN DFPT permittivity and Born charges with their ground state (31 atoms, 3×3×3 k-mesh, further k-points of its own for the field's response): 17 s on 16 vCPUs (AMD EPYC).", "phonopy, phonon spectrum and thermal properties from given force constants (31 atoms): 8 s on 4 vCPUs (AMD EPYC).", "phonopy, phonon density of states from given force constants (31 atoms): 4 s on 4 vCPUs (AMD EPYC).", "phonopy, phonon dispersion from given force constants (31 atoms): 3 s on 4 vCPUs (AMD EPYC).", "Together these used 16 vCPU-hours."]}}